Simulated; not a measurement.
{"formula": "SrNiF4", "space_group": "P2_1/c", "property": "band gap", "method": {"name": "HSE06, without phonons or spin–orbit coupling", "program": "dft", "known_error": "In our tests on 44 magnetic insulators of 3d metals, HSE06 missed the measured gap, mostly an edge of absorption, by 0.7 eV on average, and was usually too wide."}, "notes": ["Excitations within a partly filled d shell can absorb light far below this gap.", "Coordinates of k are in the reciprocal axes of the conventional cell.", "The remaining notes are on the crystal's structure and ground state.", "r²SCAN+U can choose the wrong magnetic order, or give one to a crystal that really has none."], "values": {"band_gap_eV": 6.37, "gap_type": "direct", "valence_top_at": "Γ", "conduction_bottom_at": "Γ", "least_direct_gap_eV": 6.37, "sizes_of_the_largest_moments_within_atomic_spheres_μB": {"Ni": 1.75}}, "structure": {"cell": {"a": 7.529, "b": 5.588, "c": 7.938, "beta": 102.33}, "sites": [["Sr", "4e", 0.1824, 0.2285, 0.4104], ["Ni", "4e", 0.3289, 0.7256, 0.2029], ["F", "4e", 0.1066, 0.5148, 0.1664], ["F", "4e", 0.1626, -0.0002, 0.1384], ["F", "4e", 0.3287, 0.6735, 0.9501], ["F", "4e", 0.4393, 0.0981, 0.7772]], "relaxed_in": "r²SCAN+U (U = 2.4 eV on Ni)", "starting_structure": "a calculated one from the Alexandria database"}, "ground_state": {"method": "r²SCAN+U", "program": "dft", "energy_above_hull_meV_per_atom": 20, "band_gap_eV": 5.21, "magnetic_order": "antiferromagnetic"}, "notes_on_the_results": {"notes": ["The valence bands are as high at the zone-boundary point k = (0.5, 0, 0), to within 0.01 eV.", "The remaining notes are on the crystal's structure and ground state.", "Another structure of this formula, one from the Materials Project in space group Cmc2_1, lies 6 meV per atom below the crystal."]}, "run_times": {"this_property": ["HSE06 single point with band energies (24 atoms, 18 k-points, bands at 8 k-points, spin-polarised): 43 s on 16 vCPUs (AMD EPYC)."]}}